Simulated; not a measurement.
{"formula": "BaCuVS3", "space_group": "Cmcm", "property": "magnetocrystalline anisotropy and orbital moments", "method": {"name": "r²SCAN with spin–orbit coupling, in the projected form, by second variation, summed by tetrahedra, without the spins' canting", "program": "dft", "known_error": "On 20 ferromagnetic metals in our tests, given their measured structures and orders, it had the measured easy direction for 16 and the anisotropy constant within a factor of two for 10, but another order can reverse its sign. r²SCAN has no unique form for spins that can tilt. On 60 random magnets with small cells, in the DFT code but with smearing, older PAW data and coarser k-meshes, the spin–orbit part in its multicollinear form, which we trust less, differed from the projected form's by a median of 21%, and had the other sign for 6."}, "notes": ["These values belong to the calculated collinear order, which may well not be the real one, and another order would have others.", "The anisotropy is for 0 K, and includes the dipolar energy. We haven't tested the orbital moments against measurements.", "An element's sites are numbered as they come in the structure.", "The remaining notes are on the crystal's structure and ground state.", "r²SCAN can give a metal moments that are too large, or that the real one lacks, and can choose the wrong order."], "caution": "Some of these results are doubtful; see the notes after them.", "values": {"anisotropy_constant_MJ_per_m3": 0.027, "anisotropy_energy_meV_per_magnetic_atom": 0.02, "easy_axis": "c", "hard_axis": "a", "direction_is_clear_of_the_k_point_error": false, "spin_magnetisation_T": 0.19, "orbital_moments_μB": {"spins along c": {"Cu": 0.007, "V": -0.035}, "spins along b": {"Cu": 0.003, "V": -0.032}}}, "structure": {"cell": {"a": 3.835, "b": 13.366, "c": 9.451}, "sites": [["Ba", "4c", 0, 0.2509, 0.25], ["Cu", "4c", 0, 0.5301, 0.25], ["V", "4a", 0, 0, 0], ["S", "4c", 0, 0.9372, 0.25], ["S", "8f", 0, 0.3784, 0.5479]], "relaxed_in": "r²SCAN", "starting_structure": "a calculated one from the Alexandria database"}, "ground_state": {"method": "r²SCAN", "program": "dft", "energy_above_hull_meV_per_atom": 21, "magnetic_order": "ferromagnetic", "kind_of_order_is_decided_in_this_method": false}, "notes_on_the_results": {"notes": ["Spin–orbit coupling is added to the collinear state by second variation. In r²SCAN the spin moments within atomic spheres are Cu −0.06, V 1.88, S1 −0.05 μB.", "The easiest direction comes out as c. Spins along b cost 0.0201 meV per magnetic atom more, and along a, the hardest, 0.1631. The barrier between the first two is K = 0.0266 MJ/m³, to within about 0.0146 from the k-points and how they are summed. K is too near its error, so which direction is easier isn't settled.", "In meV per magnetic atom, the energy along b less that along c is made of −0.0054 from spin–orbit coupling in second variation with smearing, +0.0220 from removing the smearing and +0.0035 from the dipolar fields between the atoms (without a sample's shape). Half the change in each element's spin–orbit energy is Ba −0.0004, Cu +0.0092, V −0.0046, S −0.0105. That splits what two elements cause together equally between them, and would add up to the first part if second order were exact. The shares leave out what removing the smearing adds, so they are at best a rough guide to which element causes the anisotropy.", "Orbital moments are means over a site's atoms, projected on orthogonalised (Löwdin) atomic orbitals, in second variation, and positive where parallel to the atom's spin.", "The anisotropy field 2|K|/M would be 0.347 T and the hardness 0.95, but no field, magnetic hardness or energy product is given as a value, since K's sign isn't settled.", "The dipolar part is summed over the spin density of the run without spin–orbit coupling. It leaves out each atom's field on itself, taking an atom to be all the points that lie nearest to it. With touching spheres as the atoms, it would be +0.0019 meV per magnetic atom, in place of +0.0035.", "In its projected form, r²SCAN sees the spin density only along the direction that is being tested, so a tilt of the spins away from that direction has no exchange field. Symmetry lets the spins cant when they lie along some of these directions. The projected form leaves out the energy of that canting, which can exceed the whole anisotropy, and reverse its sign.", "The finest k-mesh has 1,536 points. The directions' energies are summed on it by tetrahedra, which have no smearing but converge more slowly with the k-mesh. The density, the spin and orbital moments and the elements' shares have a Gaussian smearing of 0.1 eV. The PAW data and the cutoff, of 495 eV, are the defaults of the DFT code.", "The remaining notes are on the crystal's structure and ground state.", "The magnetic order is undecided, since the lowest states are too close to rank with confidence.", "The ground state's bands, in r²SCAN, touch or overlap only slightly, and that functional can close a real gap."]}, "run_times": {"this_property": ["r²SCAN single point (12 atoms, 192 k-points, spin-polarised): 94 s on 8 vCPUs (Intel Xeon).", "NumPy and SciPy, dipolar sum over the spin density: 10 s on 8 vCPUs (Intel Xeon).", "r²SCAN single point with force-theorem magnetic anisotropy, continued from the converged state, 2 runs (12 atoms, 192 k-points, spin-polarised): 98 s and 5.5 min (1,536-point k-mesh for the non-self-consistent bands) on 8 vCPUs (Intel Xeon).", "Together these used 71 vCPU-minutes."]}}